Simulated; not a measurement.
{"material": "amorphous Ho₀.₉Zr₀.₁O₁.₅₅ on 4H-SiC", "family": "amorphous insulators on GaN and silicon carbide", "design": {"channel": "4H-SiC", "host": "Ho", "guest": "Zr", "share": 0.1, "nitrogen": 0}, "what": "one cell of amorphous Ho₀.₉Zr₀.₁O₁.₅₅", "formula": "Ho34Zr4O59", "method": "Quenched from the melt with the learned potential PET-MAD, which also gave the vibrations, and relaxed with its cell in r²SCAN (our DFT code). The gap with vibrations is from one snapshot, so its difference from the gap at rest is noisy. A gap is at Γ. It passes over one filled level for every 20 anions, and up to as many empty ones that are spread over fewer than ten atoms. The optical permittivity is from r²SCAN in VASP.", "check_against_measurements": {"summary": "Barriers for holes were compared with 18 photoemission values from three groups, mostly of simple oxides on GaN. A change of insulator within one group's values was 0.63 eV off, against 1.03 eV for predicting no change, but among the metal oxides alone it was hardly better than predicting no change. Barriers for electrons failed the same check (1.6 eV off, no better than no change), and oxynitrides, the interface's own dipole and the other properties are unchecked.", "properties": {"barrier for holes": {"bar": "missed, with an error in a change of 0.63 eV, where 0.5 was allowed and predicting no change gives 1.03", "least_change_taken_as_resolved": "0.65 eV"}}, "failed": {"barrier for electrons": "an error in a change of 1.63 eV, against a bar of 0.50 and 1.60 for predicting no change"}}, "known_limit": "Against 12 measured cases on GaN and SiC, ten of this method's conduction edges were within about 0.8 eV, as often high as low. MgO's was about 3 eV too low, and that of an oxide of Al and Ti 1.5 eV too high. So a change in the barrier for electrons between insulators was no better than predicting none. Where our DFT code holds a lanthanide's 4f shell in the core, it uses pslibrary's PAW files with an added f projector. That projector was set by agreement with VASP, so a repeat in VASP isn't wholly independent.", "caveats": ["The learned potential treated Ho as Y. DFT has Ho with its 4f shell in the core, so the edges leave out any 4f levels.", "By our own rule, a cell is partly crystallised if its cations' strongest Bragg peak is over half a perfect crystal's. Glassy ones have 0.15 to 0.4 of it, and some lie between.", "The hybrid's gaps of these glasses can miss those of real films by about 2 eV either way. Silica's is 9.9 eV against a measured 8.9 (Afanas'ev and Stesmans, 2000), and MgO's barriers on GaN are 2.3 eV for holes and 0.1 for electrons, against a measured 1.2 and 2.8 (Supardan and colleagues, 2019)."], "quench_ps": 13.8, "partly_crystallised": false, "density_g_cm3": 8.136, "optical_permittivity_zz": 3.825, "gap_ev": {"r2scan": 4.213, "hse06": 5.194, "dielectric_dependent_pbe0": 6.034, "dielectric_dependent_pbe0_with_vibrations": 5.701}, "cations": {"Ho": {"anions_around": 6.235, "median_bond_angstrom": 2.267}, "Zr": {"anions_around": 5.75, "median_bond_angstrom": 2.096}}, "largest_force_left_ev_angstrom": 0.048, "structure_from_learned_potential": {"lattice_angstrom": [[11.333, 0.0, 0.0], [0.0, 11.333, 0.0], [0.0, 0.0, 11.333]], "sites_fractional": [["O", 0.5247, 0.3014, 0.9784], ["Ho", 0.2633, 0.5875, 0.089], ["O", 0.379, 0.1678, 0.2881], ["O", 0.5412, 0.649, 0.853], ["Ho", 0.6473, 0.0193, 0.7248], ["Ho", 0.3617, 0.9353, 0.7481], ["O", 0.3512, 0.7696, 0.4271], ["Ho", 0.566, 0.5046, 0.3217], ["O", 0.122, 0.4979, 0.4212], ["O", 0.3649, 0.2488, 0.5187], ["Ho", 0.1879, 0.4136, 0.844], ["O", 0.3779, 0.8862, 0.1734], ["O", 0.0128, 0.8032, 0.5678], ["O", 0.9646, 0.7133, 0.0563], ["O", 0.3995, 0.4639, 0.4156], ["Ho", 0.2621, 0.0416, 0.1832], ["Ho", 0.8316, 0.7451, 0.5037], ["Ho", 0.0751, 0.8109, 0.938], ["O", 0.9469, 0.3702, 0.2476], ["Ho", 0.3901, 0.2027, 0.8947], ["O", 0.1822, 0.657, 0.8824], ["O", 0.3572, 0.5161, 0.9279], ["Zr", 0.9084, 0.5674, 0.9176], ["Ho", 0.7781, 0.7284, 0.1326], ["O", 0.2439, 0.0755, 0.8025], ["O", 0.986, 0.9632, 0.8623], ["O", 0.7494, 0.6412, 0.9563], ["O", 0.7893, 0.5508, 0.2057], ["O", 0.2114, 0.2604, 0.9803], ["Ho", 0.6957, 0.7506, 0.7969], ["Zr", 0.3688, 0.6614, 0.8172], ["O", 0.8961, 0.5579, 0.4973], ["Ho", 0.0894, 0.6714, 0.6926], ["O", 0.6873, 0.9119, 0.9032], ["O", 0.1505, 0.4963, 0.6765], ["O", 0.1408, 0.1902, 0.2457], ["O", 0.8882, 0.751, 0.3169], ["O", 0.2471, 0.7855, 0.6826], ["O", 0.6089, 0.3838, 0.1851], ["Ho", 0.8175, 0.033, 0.985], ["Ho", 0.51, 0.7267, 0.5547], ["Ho", 0.2651, 0.3154, 0.3607], ["Ho", 0.5904, 0.4681, 0.9158], ["O", 0.0649, 0.2587, 0.7646], ["O", 0.6123, 0.1422, 0.5759], ["O", 0.6646, 0.0861, 0.1013], ["Ho", 0.7486, 0.4782, 0.6174], ["O", 0.5344, 0.855, 0.6898], ["Ho", 0.969, 0.558, 0.3088], ["Ho", 0.4649, 0.0942, 0.4472], ["O", 0.6422, 0.3928, 0.4726], ["O", 0.6919, 0.6609, 0.6192], ["O", 0.858, 0.9295, 0.1487], ["O", 0.1205, 0.2624, 0.4853], ["O", 0.8485, 0.3021, 0.5862], ["O", 0.1254, 0.9543, 0.0645], ["O", 0.9043, 0.4815, 0.7533], ["Ho", 0.7112, 0.9999, 0.2699], ["Ho", 0.5244, 0.2129, 0.155], ["O", 0.8099, 0.109, 0.784], ["O", 0.6232, 0.1699, 0.3322], ["O", 0.5562, 0.9296, 0.3807], ["Ho", 0.7909, 0.3728, 0.1376], ["O", 0.3292, 0.3166, 0.745], ["O", 0.8385, 0.098, 0.4001], ["Zr", 0.7241, 0.2246, 0.4741], ["O", 0.9363, 0.2019, 0.9985], ["Ho", 0.2206, 0.178, 0.6348], ["Ho", 0.0293, 0.8421, 0.2144], ["O", 0.1311, 0.9567, 0.3332], ["Zr", 0.4814, 0.7962, 0.2789], ["O", 0.3273, 0.0113, 0.5653], ["O", 0.0786, 0.042, 0.5665], ["O", 0.7904, 0.4128, 0.9499], ["Ho", 0.9388, 0.9745, 0.6796], ["O", 0.1379, 0.6749, 0.2337], ["Ho", 0.0246, 0.4089, 0.5663], ["O", 0.494, 0.0518, 0.834], ["Ho", 0.2709, 0.6017, 0.3654], ["O", 0.9422, 0.7147, 0.812], ["O", 0.2317, 0.4379, 0.198], ["O", 0.6079, 0.4121, 0.7339], ["O", 0.4116, 0.6279, 0.2179], ["Ho", 0.8785, 0.2874, 0.8155], ["Ho", 0.0881, 0.3263, 0.1203], ["Ho", 0.1007, 0.1134, 0.9199], ["Ho", 0.5078, 0.9332, 0.0108], ["O", 0.7777, 0.8882, 0.6387], ["Ho", 0.1929, 0.8862, 0.5072], ["O", 0.5991, 0.6836, 0.3842], ["O", 0.4002, 0.0909, 0.0555], ["O", 0.3765, 0.8209, 0.9066], ["O", 0.0477, 0.4686, 0.9854], ["Ho", 0.0308, 0.1214, 0.3909], ["O", 0.4101, 0.5919, 0.6509], ["Ho", 0.4485, 0.4006, 0.6105], ["O", 0.6157, 0.8348, 0.1603]]}, "structure_after_r2scan": {"lattice_angstrom": [[10.91, -0.086, 0.224], [-0.086, 11.517, -0.067], [0.224, -0.067, 11.24]], "sites_fractional": [["O", 0.5295, 0.2935, 0.9742], ["Ho", 0.1956, 0.5803, 0.0727], ["O", 0.3781, 0.1725, 0.2903], ["O", 0.5495, 0.655, 0.8793], ["Ho", 0.6563, 0.017, 0.7205], ["Ho", 0.3576, 0.9339, 0.7439], ["O", 0.3487, 0.759, 0.4352], ["Ho", 0.5832, 0.5143, 0.3146], ["O", 0.1223, 0.4915, 0.4216], ["O", 0.3573, 0.2521, 0.5218], ["Ho", 0.1753, 0.4049, 0.8379], ["O", 0.3781, 0.8891, 0.1804], ["O", 0.0249, 0.7727, 0.5416], ["O", 0.0157, 0.7155, 0.04], ["O", 0.4023, 0.4656, 0.4171], ["Ho", 0.262, 0.0445, 0.1863], ["Ho", 0.8239, 0.7348, 0.4944], ["Ho", 0.1198, 0.8293, 0.9121], ["O", 0.9328, 0.3746, 0.2507], ["Ho", 0.3888, 0.196, 0.8944], ["O", 0.1676, 0.6327, 0.8625], ["O", 0.3501, 0.5133, 0.9369], ["Zr", 0.9361, 0.5894, 0.9096], ["Ho", 0.7832, 0.7358, 0.1385], ["O", 0.2388, 0.0706, 0.8067], ["O", 0.9811, 0.9625, 0.8713], ["O", 0.7815, 0.668, 0.9577], ["O", 0.7842, 0.5577, 0.2027], ["O", 0.2065, 0.2608, 0.9812], ["Ho", 0.7066, 0.753, 0.7999], ["Zr", 0.3763, 0.6593, 0.8399], ["O", 0.8895, 0.5527, 0.4995], ["Ho", 0.1044, 0.6491, 0.674], ["O", 0.6852, 0.9125, 0.8994], ["O", 0.1947, 0.4697, 0.6527], ["O", 0.1368, 0.1886, 0.2531], ["O", 0.8948, 0.7448, 0.308], ["O", 0.1825, 0.8292, 0.7072], ["O", 0.6128, 0.385, 0.1779], ["Ho", 0.8136, 0.0313, 0.982], ["Ho", 0.5141, 0.729, 0.5571], ["Ho", 0.2609, 0.3164, 0.3648], ["Ho", 0.5734, 0.4623, 0.9161], ["O", 0.0618, 0.2526, 0.7694], ["O", 0.6181, 0.1402, 0.5736], ["O", 0.6523, 0.072, 0.1019], ["Ho", 0.7308, 0.4748, 0.615], ["O", 0.5338, 0.8493, 0.697], ["Ho", 0.9678, 0.5543, 0.3141], ["Ho", 0.4654, 0.1034, 0.4491], ["O", 0.6578, 0.3984, 0.46], ["O", 0.6866, 0.6567, 0.6272], ["O", 0.8634, 0.9251, 0.1496], ["O", 0.1113, 0.2533, 0.4915], ["O", 0.839, 0.3105, 0.6063], ["O", 0.1334, 0.9639, 0.059], ["O", 0.9702, 0.4905, 0.7543], ["Ho", 0.7109, 0.0026, 0.2705], ["Ho", 0.5282, 0.2136, 0.1547], ["O", 0.788, 0.1223, 0.8104], ["O", 0.6251, 0.174, 0.3294], ["O", 0.5542, 0.9349, 0.3848], ["Ho", 0.7974, 0.3907, 0.1172], ["O", 0.3214, 0.3036, 0.7532], ["O", 0.838, 0.1016, 0.395], ["Zr", 0.7286, 0.2305, 0.4684], ["O", 0.9249, 0.217, 0.0065], ["Ho", 0.2123, 0.1695, 0.6391], ["Ho", 0.0401, 0.8393, 0.2022], ["O", 0.1351, 0.9527, 0.33], ["Zr", 0.4844, 0.7979, 0.281], ["O", 0.3298, 0.008, 0.5654], ["O", 0.075, 0.027, 0.5691], ["O", 0.7852, 0.4355, 0.9245], ["Ho", 0.9724, 0.9093, 0.6862], ["O", 0.1365, 0.6712, 0.2391], ["Ho", 0.0259, 0.4053, 0.5677], ["O", 0.4913, 0.0439, 0.8323], ["Ho", 0.278, 0.5945, 0.3496], ["O", 0.9517, 0.7273, 0.7868], ["O", 0.2199, 0.4416, 0.1992], ["O", 0.5698, 0.4318, 0.7281], ["O", 0.4417, 0.6296, 0.231], ["Ho", 0.8708, 0.2885, 0.8156], ["Ho", 0.083, 0.3169, 0.1309], ["Ho", 0.0909, 0.117, 0.9243], ["Ho", 0.5081, 0.9383, 0.0143], ["O", 0.788, 0.8795, 0.6386], ["Ho", 0.1957, 0.88, 0.4965], ["O", 0.6252, 0.6954, 0.3908], ["O", 0.4014, 0.0925, 0.0563], ["O", 0.3377, 0.8213, 0.911], ["O", 0.0442, 0.4716, 0.0086], ["Ho", 0.0312, 0.107, 0.4001], ["O", 0.387, 0.6224, 0.6653], ["Ho", 0.4001, 0.419, 0.617], ["O", 0.6202, 0.8375, 0.1585]]}, "run_times": ["r²SCAN and HSE06 on the channel's crystal in our DFT code (8 atoms): 8 s on 16 vCPUs (Intel Xeon).", "melt, quench and vibrations of the glass with PET-MAD, 6 runs (97 atoms): 1,484 to 1,736 s each on 4 vCPUs (AMD EPYC).", "r²SCAN relaxation of the glass in our DFT code, 6 runs (97 atoms): 338 to 643 s each on 16 vCPUs (AMD EPYC, Intel Xeon).", "levels of the glass in our DFT code, once with HSE06 and twice with dielectric-dependent PBE0, 6 runs (97 atoms): 226 to 425 s each on 16 vCPUs (AMD EPYC, Intel Xeon).", "melt and quench of the insulator on the channel with PET-MAD, 10 runs (272 atoms): 671 to 1,407 s each on 16 vCPUs (AMD EPYC, Intel Xeon).", "r²SCAN relaxation of the stack in our DFT code, 10 runs (368 atoms): 283 to 632 s each on 16 vCPUs (AMD EPYC, Intel Xeon)."]}